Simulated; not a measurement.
{"formula": "Cs2Fe2Br7", "space_group": "Cm", "property": "band gap", "method": {"name": "HSE06, without phonons or spin–orbit coupling", "program": "dft", "known_error": "In our tests on 44 magnetic insulators of 3d metals, HSE06 missed the measured gap, mostly an edge of absorption, by 0.7 eV on average, and was usually too wide."}, "notes": ["Those differ slightly, which adds to the error of any difference between the runs, and can by itself fail a check.", "Whether the gap is direct is judged in the zone of the magnetic cell, which is twice as large as the crystal's primitive cell and folds its bands.", "The remaining notes are on the crystal's structure and ground state.", "r²SCAN+U+rVV10 can choose the wrong magnetic order, or give one to a crystal that really has none.", "With a U, an order of the d orbitals can distort a crystal far more than it really does."], "caution": "The crystal's structure or ground state is in some doubt; see the notes after the results.", "structure": {"cell": {"a": 12.222, "b": 12.498, "c": 6.419, "beta": 121.54}, "sites": [["Cs", "4b", 0, 0.2047, 0], ["Fe", "2a", 0.2304, 0, 0.6074], ["Fe", "2a", 0.721, 0, 0.3497], ["Br", "2a", 0.2581, 0, 0.2681], ["Br", "2a", 0.5013, 0, 0.0273], ["Br", "2a", 0.7347, 0, 0.7282], ["Br", "4b", 0.18, 0.1735, 0.6886], ["Br", "4b", 0.3159, 0.3421, 0.3172]], "relaxed_in": "r²SCAN+U+rVV10 (U = 2.5 eV on Fe)", "starting_structure": "a calculated one from the Alexandria database"}, "values": {"band_gap_eV": 2.17, "gap_type": "direct", "least_direct_gap_eV": 2.17, "sizes_of_the_largest_moments_within_atomic_spheres_μB": {"Fe": 3.91, "Br": 0.14}}, "ground_state": {"method": "r²SCAN+U+rVV10", "program": "dft", "energy_above_hull_meV_per_atom": 86, "band_gap_eV": 1.52, "magnetic_order": "antiferromagnetic"}, "notes_on_the_results": {"notes": ["The remaining notes are on the crystal's structure and ground state.", "The crystal's relaxation moved far from the starting structure.", "The crystal's relaxation began in space group C2/m with 11 atoms in the primitive cell, and didn't keep that symmetry."]}, "run_times": {"this_property": ["HSE06 single point with band energies (22 atoms, 9 k-points, bands at 6 k-points, spin-polarised): 95 s on 32 vCPUs (Intel Xeon).", "PBEsol+U single point (22 atoms, 9 k-points, spin-polarised): 31 s on 4 vCPUs (Intel Xeon).", "PBEsol+U single point (22 atoms, 9 k-points, spin-polarised): 1.8 min on 16 vCPUs (Intel Xeon).", "PBEsol+U search for the lowest filling of the orbitals (22 atoms, 9 k-points, spin-polarised, light settings): 2.5 min on 4 vCPUs (Intel Xeon).", "HSE06 single point with band energies (22 atoms, 9 k-points, bands at 6 k-points, spin-polarised): 14 min on 32 vCPUs (Intel Xeon).", "Together these used 9.1 vCPU-hours."]}}